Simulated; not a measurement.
{"formula": "GeSi3", "space_group": "P-4m2", "property": "point defect", "of": {"defect": "In on Ge's site"}, "method": {"name": "r²SCAN supercell at one k-point, searched from several starting structures in PBEsol, corrected for its size, and set against HSE06's band edges, with the energies of the states that are stable or nearly so from a larger supercell of 96 atoms", "program": "VASP 6.6.1, with our DFT code for the band edges and the permittivity, and pydefect 0.10.1 for the correction", "known_error": "Twenty-four acceptors' levels were 0.26 eV from measured ones on average, and mostly too deep; formation energies were 0.5 eV off for Schottky and Frenkel pairs, nearly all in halides, and a like calculation of neutral oxygen vacancies was 0.8 eV off; those tests had no larger supercell, with which 21 acceptors' error fell from 0.22 to 0.16 eV."}, "notes": ["Charges from +1 to −1 were calculated, in a supercell of 48 atoms whose images lie 10.3 Å apart. There, at one mean-value k-point, away from Γ, VASP relaxed seven defect structures with PBEsol, and then, with r²SCAN, the best at each charge that the defect held. A relaxation stops, often at its first step in the second functional, once it is predicted to gain under 4 meV more in the first or 8 meV in the second, and that gain is counted. One that runs out of steps may have up to 50 meV left. The size correction (after Kumagai and Oba) uses a static permittivity of 12.3."], "caution": "Some of these results are doubtful; see the notes after them.", "structure": {"cell": {"a": 3.885, "c": 5.493}, "sites": [["Ge", "1a", 0, 0, 0], ["Si", "1c", 0.5, 0.5, 0.5], ["Si", "2g", 0, 0.5, 0.2549]], "relaxed_in": "r²SCAN", "starting_structure": "an ordered model of a disordered alloy, made by putting other elements into a structure from the Materials Project or the Crystallography Open Database and relaxing it with the learned potential PET-OMat"}, "values": {"host_band_gap_eV": 0.93, "stable_charges": [0, -1], "transition_levels": [{"charges": "0/-1", "above_valence_band_eV": 0.04, "below_conduction_band_eV": 0.89, "kind": "probably a shallow acceptor"}], "formation_energy_with_fermi_level_at_valence_band_top_eV": {"0": 1.69, "-1": 1.72}, "formation_energy_with_fermi_level_in_mid_gap_eV": 1.26, "growth_for_these_energies": {"favours_the_defect": "most", "chemical_potentials_from_elements_at_0_K_eV": {"In": 0.0, "Ge": 0.0}, "in_equilibrium_with": ["the phases into which the crystal would decompose, in its place", "elemental In", "elemental Si"]}, "unpaired_electrons": {"0": 1, "-1": 0}}, "ground_state": {"method": "r²SCAN", "program": "our DFT code", "energy_above_hull_meV_per_atom": 8, "magnetic_order": "none"}, "notes_on_the_results": {"notes": ["Aligned by the mean electrostatic potential, HSE06's valence-band top lies 0.23 eV below r²SCAN's, and its conduction-band bottom 0.12 eV above r²SCAN's, whose gap is 0.57 eV with the supercell's settings. Unless it is said below, a deep level stays put while those edges move, so its depth changes by that edge's shift.", "With r²SCAN, VASP also relaxed the states that are stable or nearly so in a larger supercell, of 96 atoms whose images lie 13.5 Å apart, and corrected them likewise. That changed their energies by +0.31 eV at +1, +0.15 eV at 0 and −0.02 eV at −1. The results include those changes, while the structures and any other state's energy are the first cell's. Counting from the valence-band top, the first cell alone gave (0/−1) at 0.21 eV. A still larger cell might move (0/−1) by up to as much again, either way.", "At a charge of 0 the hole has a wide orbital made of the band's own states, so that hole's energy is counted from the valence-band top, and moves with it from r²SCAN to HSE06.", "At a charge of −1, it has 4 Si at 2.51 Å, where Ge had 4 Si at 2.39 Å. At a charge of 0, with one unpaired electron and 47% of the atoms' spin on one In, two Si and three Ge, it has 4 Si at 2.50 to 2.55 Å, where Ge had 4 Si at 2.39 Å.", "These energies put the crystal 8 meV per atom above its competing phases of other formulas, which is within the functional's error, so it is taken as level with them, which narrows the chemical potentials' range or fixes them.", "With the Fermi level at the valence-band top, the formation energy is 1.89 eV at a charge of +1. By these runs that charge is never stable, and in a larger cell the defect may not keep it.", "The level (0/−1) is probably shallow, since nearly all of its depth is the correction for the cell's size. Only the nearest neighbours are listed, so longer bonds may be left out.", "The remaining notes are on the crystal's structure and ground state.", "At its size, the gap in r²SCAN is typically 20 to 40% too narrow, by our tests, and can be under half the real one."]}, "run_times": {"this_property": ["Our DFT code, r²SCAN single point (4 atoms, 108 k-points): 3 s on 4 vCPUs (AMD EPYC).", "Our DFT code, HSE06 single point with band energies (4 atoms, 245 k-points, bands at 4 k-points): 32 s on 16 vCPUs (AMD EPYC).", "Our DFT code, r²SCAN single point with band energies (4 atoms, 216 k-points, bands at 4 k-points): 5 s on 4 vCPUs (AMD EPYC).", "Our DFT code, r²SCAN DFPT Γ-point phonons, permittivity and Born charges with their ground state (4 atoms, 256 k-points, 1,372-point k-mesh for the density and further k-points of its own for the field's response): 28 s on 4 vCPUs (AMD EPYC).", "pydefect, finite-size charge corrections, 9 runs: 2 s each on 4 vCPUs (AMD EPYC), summing to 18 s.", "Its runs, timed or not, include those on the perfect crystal, and any on an element, but not those behind its hull of competing phases."]}}